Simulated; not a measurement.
{"material": "amorphous SiO₂/largely crystalline HfO₂ with an oxide layer of 50% Dy and 50% P", "family": "dipole layers between amorphous silica and largely crystalline hafnia", "design": {"dopant": "Dy", "codopant": "P", "share": 50}, "added_cations_1e14_per_cm2": {"Dy": 3.63, "P": 3.63}, "method": "Learned potentials made this structure. NEP89 quenched the two films, and PET-MAD relaxed them, and then, with every mass set to 25 u, melted the middle of the stack at 5000 K, held it at 3200 K for 4.5 ps, cooled it to 1400 K in 9 ps and then to 100 K, and relaxed it. r²SCAN in our DFT code at 500 eV (PAW, Γ point, dipole correction) then relaxed it for up to 12 steps, towards 0.12 eV/Å. Atoms tagged 0 stayed where the potentials put them, and those tagged 2 moved as one body. The undoped stacks' and crystalline oxides' values were calculated beforehand in our DFT code, with the same PAW files. A threshold shift is the vacuum step of a blank, which is the same stack with a layer of HfO₂, less this stack's. The learned potential is poor for open 4f shells, so it melted Y in place of Dy, and only the DFT relaxation tells the two apart. There Dy is trivalent, with its 4f electrons held in the core, so their levels are left out of the gap. In trials with P alone, no chain of bonds joined the silica to the hafnia in 3 of 16 cells. The shift of such a cell is that of two separate faces with the oxide between them, and not of a bonded gate stack.", "check_against_measurements": "This method missed its check: for six elements, differences between mean shifts were 0.32 V off, where 0.25 was allowed and predicting no change gives 0.44. That supports a large change's direction, and not its size. The other quantities are unchecked. Measured with Dy alone, in other stacks: about −0.25 V from a 1 nm cap, of which an unknown share reached the interface (Van Elshocht et al., Journal of Vacuum Science and Technology B 27, 209, 2009). No measured shift was compared for P.", "limits": "There is no silicon channel, gate metal or fixed charge, and the layer was put at the interface by hand. The potentials have no explicit long-range electrostatics. PET-MAD's energies favour large dipoles more than r²SCAN's do, so it probably exaggerates differences between layers. The slab's free faces can set its gap. The melt's height is fixed by an assumed volume for each oxide, which the added thickness mostly repeats.", "note": "This is one small glass. Its step scatters from glass to glass by 0.6 to 1.2 V, depending on the layer, so only the mean of many is a prediction. A state's shares are as our DFT code divides it among the atoms, and another division would give other shares.", "caution": "Some of these results are doubtful; see the notes after them.", "zero_of_the_shifts": "The blank only adds HfO₂ to HfO₂, which should shift nothing, yet its vacuum step lies 0.26 ± 0.05 V from that of the stack with no layer, for an unknown cause. So the zero of these shifts is unsure by about that much, and those from the blank were mostly more negative than the measured ones. This layer's mean shift is negative from the blank and positive from the stack with no layer, so the calculation doesn't show which way it moves a threshold.", "threshold_shift_of_all_cells_V": {"mean": -0.204, "standard_error": 0.08, "cells": 128, "mean_from_the_stack_with_no_layer": 0.061}, "r2SCAN": {"vacuum_step_hafnia_less_silica_eV": -3.142, "slab_gap_eV": 2.117, "highest_filled_state_shares": {"O": 0.91, "Si": 0.09, "Hf": 0.0, "P": 0.0, "Dy": 0.0}, "lowest_empty_state_shares": {"O": 0.4, "Si": 0.0, "Hf": 0.6, "P": 0.0, "Dy": 0.0}, "threshold_shift_V": 1.247, "largest_force_left_eV_per_angstrom": 0.111, "dopants": {"Dy": {"effective_coordination_number": 4.84, "oxygen_bond_angstrom": 2.257, "share_of_its_oxygens_on_Si": 0.35, "share_of_its_oxygens_on_Hf": 0.41}, "P": {"effective_coordination_number": 3.95, "oxygen_bond_angstrom": 1.537, "share_of_its_oxygens_on_Si": 0.12, "share_of_its_oxygens_on_Hf": 0.56}}, "Si_O_Si_bridges": 43, "oxygens_on_one_Si": 9, "O_O_bonds": 0}, "structure_from_the_learned_potentials": {"cell_angstrom": [10.5, 10.5, 30.0], "elements": "O O O O Si Si O Si Si Si Si O O Si O O O O Si O O O Si O O O Si Si O Si Si Si Si O O O O Si O O O Si O Si O O O O Si O O O O O O Si Si O Si O O O O O Si O O O O Si O O Hf O O O O O O O O O O O O O O Hf O Hf O Hf O O Hf O O O O O Hf Hf O Hf O O O O O Hf O Hf Hf Hf O Hf O Hf O Hf O O O O O O Hf Hf Hf O Hf O O O Hf Hf Hf O O O O Hf Hf O O O O P O O O O O Dy O P P Dy O O O O Dy P O O O Dy", "tags": "111001101011111101001001001001000101011101111011100000110100111010100101112111121122211222112212121121212222222112221212121211122212112121121112111111111111111111111111", "positions_angstrom": [[1.39, 2.374, 10.147], [0.546, 6.214, 13.512], [10.328, 4.296, 9.369], [1.158, 9.436, 7.393], [10.282, 9.322, 8.199], [7.635, 5.42, 12.49], [0.978, 1.475, 15.122], [3.871, 9.848, 6.707], [0.703, 1.925, 11.566], [7.702, 5.45, 6.658], [4.033, 0.143, 9.596], [3.404, 8.709, 12.466], [0.941, 6.328, 10.881], [10.37, 6.677, 12.103], [3.156, 7.389, 9.755], [9.618, 2.202, 11.444], [6.388, 6.367, 6.459], [3.233, 0.594, 13.644], [8.786, 3.986, 9.052], [4.925, 8.612, 6.537], [1.292, 2.773, 7.458], [4.45, 1.598, 9.028], [5.206, 7.167, 7.22], [8.374, 10.009, 11.858], [5.641, 7.363, 8.785], [8.546, 9.056, 5.619], [4.99, 5.422, 10.929], [4.771, 2.083, 7.515], [7.656, 3.997, 5.924], [1.038, 3.309, 8.859], [1.164, 9.407, 5.781], [3.706, 4.853, 8.115], [9.131, 0.048, 6.022], [4.812, 4.877, 9.371], [3.899, 6.18, 7.18], [7.875, 3.556, 10.306], [9.299, 10.493, 7.652], [8.212, 2.864, 11.736], [5.545, 10.292, 12.51], [6.231, 4.834, 11.76], [9.624, 7.906, 7.738], [9.957, 9.682, 11.404], [3.369, 5.308, 11.358], [7.093, 0.206, 12.624], [5.084, 9.479, 10.088], [0.422, 7.996, 5.373], [3.34, 0.446, 11.029], [5.286, 7.011, 11.19], [4.729, 7.913, 9.987], [3.931, 3.467, 7.284], [6.352, 2.299, 7.383], [4.395, 0.877, 6.472], [0.125, 0.099, 5.316], [2.744, 9.601, 5.522], [8.036, 8.405, 15.564], [2.109, 0.358, 14.777], [9.46, 7.758, 6.103], [0.569, 0.299, 11.838], [7.792, 2.586, 6.73], [8.871, 6.288, 5.883], [8.305, 3.976, 12.916], [7.137, 1.76, 12.206], [8.906, 6.098, 11.652], [8.246, 1.367, 5.74], [3.895, 10.217, 12.41], [8.867, 2.793, 7.941], [8.561, 9.683, 21.004], [2.251, 5.004, 8.814], [7.91, 5.144, 8.264], [2.376, 6.048, 10.267], [3.472, 9.816, 8.295], [10.22, 9.434, 9.815], [1.981, 2.443, 19.555], [5.837, 7.396, 17.59], [1.492, 9.482, 24.682], [3.105, 9.533, 20.968], [3.829, 5.352, 16.879], [8.761, 5.697, 16.374], [3.063, 5.928, 21.131], [6.734, 5.984, 24.684], [0.851, 0.471, 20.1], [5.003, 1.64, 17.138], [1.806, 7.731, 22.865], [9.549, 9.487, 24.632], [9.546, 5.991, 24.639], [8.89, 1.424, 18.516], [6.224, 0.563, 19.357], [5.586, 0.734, 24.253], [4.336, 4.241, 22.672], [8.178, 5.987, 23.162], [5.881, 3.271, 19.488], [4.208, 7.469, 20.549], [4.336, 0.734, 22.667], [7.062, 4.236, 22.869], [10.38, 1.309, 16.928], [7.061, 0.735, 22.868], [8.547, 5.978, 20.991], [4.292, 5.994, 24.63], [0.295, 2.928, 20.52], [1.341, 2.159, 17.771], [5.59, 4.235, 24.256], [4.603, 0.386, 20.586], [7.06, 7.736, 22.871], [4.432, 4.353, 20.458], [1.809, 0.734, 22.865], [9.588, 0.735, 22.678], [9.548, 2.485, 24.633], [6.735, 9.486, 24.684], [1.807, 4.238, 22.859], [2.924, 9.483, 23.148], [4.293, 9.486, 24.622], [9.469, 0.934, 20.461], [1.664, 9.336, 19.221], [0.344, 0.733, 24.26], [9.588, 4.238, 22.68], [5.586, 7.735, 24.257], [3.344, 0.623, 18.758], [0.344, 4.234, 24.26], [7.586, 3.56, 17.021], [0.342, 7.732, 24.263], [0.481, 7.971, 19.901], [1.49, 5.98, 24.683], [8.31, 8.235, 18.713], [1.491, 2.487, 24.676], [2.99, 5.255, 14.467], [0.612, 9.87, 17.55], [6.704, 2.126, 18.196], [2.927, 5.985, 23.151], [8.176, 9.486, 23.161], [4.294, 2.486, 24.621], [9.255, 4.147, 20.516], [6.735, 2.485, 24.68], [1.906, 7.406, 16.247], [4.67, 9.608, 17.358], [8.178, 2.485, 23.159], [9.144, 7.833, 20.43], [2.925, 2.487, 23.146], [5.359, 4.535, 15.152], [3.514, 2.21, 20.964], [9.589, 7.732, 22.678], [3.134, 7.949, 18.879], [3.793, 7.34, 16.982], [6.535, 9.026, 18.424], [4.336, 7.734, 22.669], [5.583, 8.976, 20.264], [4.535, 7.516, 15.174], [9.352, 10.446, 15.639], [4.033, 0.486, 17.301], [2.974, 0.407, 16.23], [9.334, 4.49, 18.527], [1.438, 9.396, 14.632], [3.126, 3.226, 15.676], [5.447, 6.027, 20.162], [1.235, 3.778, 14.541], [10.302, 8.308, 12.188], [7.904, 9.924, 15.563], [3.895, 4.533, 15.54], [6.57, 6.419, 15.58], [1.322, 2.805, 12.731], [7.292, 0.02, 14.282], [9.948, 3.426, 16.281], [7.151, 10.406, 16.818], [0.031, 8.372, 15.973], [8.919, 4.341, 17.021], [2.94, 4.077, 19.234], [8.239, 2.525, 21.008], [7.281, 6.413, 13.648], [2.652, 7.413, 13.961]]}, "structure_after_r2SCAN": {"cell_angstrom": [10.5, 10.5, 30.0], "elements": "O O O O Si Si O Si Si Si Si O O Si O O O O Si O O O Si O O O Si Si O Si Si Si Si O O O O Si O O O Si O Si O O O O Si O O O O O O Si Si O Si O O O O O Si O O O O Si O O Hf O O O O O O O O O O O O O O Hf O Hf O Hf O O Hf O O O O O Hf Hf O Hf O O O O O Hf O Hf Hf Hf O Hf O Hf O Hf O O O O O O Hf Hf Hf O Hf O O O Hf Hf Hf O O O O Hf Hf O O O O P O O O O O Dy O P P Dy O O O O Dy P O O O Dy", "tags": "111001101011111101001001001001000101011101111011100000110100111010100101112111121122211222112212121121212222222112221212121211122212112121121112111111111111111111111111", "positions_angstrom": [[1.325, 2.246, 10.047], [0.578, 6.099, 13.456], [10.333, 4.263, 9.386], [1.158, 9.436, 7.393], [10.282, 9.322, 8.199], [7.643, 5.39, 12.432], [1.044, 1.386, 15.033], [3.871, 9.848, 6.707], [0.739, 1.836, 11.518], [7.702, 5.45, 6.658], [4.044, 0.139, 9.579], [3.432, 8.666, 12.394], [0.954, 6.329, 10.842], [10.386, 6.605, 12.063], [3.166, 7.398, 9.747], [9.665, 2.192, 11.562], [6.388, 6.367, 6.459], [3.317, 0.531, 13.613], [8.786, 3.986, 9.052], [4.925, 8.612, 6.537], [1.277, 2.829, 7.387], [4.45, 1.598, 9.028], [5.206, 7.167, 7.22], [8.389, 9.94, 11.836], [5.641, 7.363, 8.785], [8.546, 9.056, 5.619], [4.986, 5.42, 10.913], [4.771, 2.083, 7.515], [7.656, 3.997, 5.924], [1.001, 3.261, 8.812], [1.164, 9.407, 5.781], [3.706, 4.853, 8.115], [9.131, 0.048, 6.022], [4.81, 4.871, 9.366], [3.899, 6.18, 7.18], [7.912, 3.508, 10.317], [9.299, 10.493, 7.652], [8.231, 2.825, 11.75], [5.583, 10.219, 12.482], [6.232, 4.817, 11.726], [9.624, 7.906, 7.738], [9.968, 9.607, 11.401], [3.366, 5.328, 11.351], [7.12, 0.146, 12.589], [5.105, 9.483, 10.075], [0.422, 7.996, 5.373], [3.355, 0.431, 11.018], [5.299, 7.003, 11.181], [4.737, 7.917, 9.985], [3.931, 3.467, 7.284], [6.352, 2.299, 7.383], [4.395, 0.877, 6.472], [0.125, 0.099, 5.316], [2.744, 9.601, 5.522], [8.074, 8.331, 15.556], [2.179, 0.272, 14.704], [9.46, 7.758, 6.103], [0.582, 0.222, 11.834], [7.792, 2.586, 6.73], [8.871, 6.288, 5.883], [8.264, 3.947, 12.928], [7.166, 1.702, 12.2], [8.94, 6.005, 11.588], [8.246, 1.367, 5.74], [3.942, 10.166, 12.358], [8.867, 2.793, 7.941], [8.707, 9.523, 20.908], [2.251, 5.004, 8.814], [7.91, 5.144, 8.264], [2.387, 6.046, 10.223], [3.472, 9.816, 8.295], [10.224, 9.383, 9.817], [2.118, 2.306, 19.447], [5.883, 7.252, 17.49], [1.661, 9.313, 24.581], [3.237, 9.363, 20.876], [3.905, 5.209, 16.737], [8.763, 5.546, 16.266], [3.194, 5.76, 21.034], [6.904, 5.815, 24.584], [0.999, 0.327, 20.02], [5.071, 1.526, 17.049], [1.976, 7.563, 22.764], [9.719, 9.318, 24.531], [9.715, 5.822, 24.538], [9.012, 1.284, 18.441], [6.332, 0.407, 19.273], [5.756, 0.565, 24.152], [4.506, 4.072, 22.571], [8.348, 5.819, 23.062], [6.036, 3.103, 19.385], [4.312, 7.306, 20.426], [4.506, 0.566, 22.566], [7.232, 4.067, 22.768], [10.477, 1.222, 16.815], [7.23, 0.567, 22.768], [8.695, 5.815, 20.905], [4.462, 5.825, 24.529], [0.428, 2.81, 20.387], [1.443, 2.019, 17.685], [5.76, 4.067, 24.156], [4.722, 0.222, 20.478], [7.23, 7.567, 22.77], [4.596, 4.182, 20.343], [1.979, 0.565, 22.764], [9.758, 0.567, 22.578], [9.718, 2.317, 24.533], [6.905, 9.317, 24.584], [1.976, 4.069, 22.758], [3.094, 9.315, 23.048], [4.463, 9.318, 24.521], [9.611, 0.773, 20.358], [1.76, 9.204, 19.084], [0.513, 0.565, 24.159], [9.757, 4.069, 22.579], [5.756, 7.566, 24.156], [3.45, 0.474, 18.676], [0.514, 4.066, 24.159], [7.671, 3.357, 16.877], [0.511, 7.564, 24.162], [0.572, 7.844, 19.762], [1.66, 5.812, 24.582], [8.391, 8.079, 18.622], [1.661, 2.319, 24.575], [3.072, 5.158, 14.333], [0.682, 9.742, 17.452], [6.82, 1.938, 18.066], [3.096, 5.817, 23.05], [8.346, 9.317, 23.06], [4.463, 2.318, 24.52], [9.36, 3.98, 20.392], [6.904, 2.316, 24.58], [1.943, 7.277, 16.143], [4.765, 9.489, 17.233], [8.348, 2.316, 23.058], [9.251, 7.673, 20.312], [3.095, 2.318, 23.046], [5.44, 4.425, 14.998], [3.635, 2.058, 20.884], [9.758, 7.564, 22.578], [3.223, 7.809, 18.771], [3.823, 7.181, 16.86], [6.614, 8.866, 18.294], [4.505, 7.565, 22.568], [5.69, 8.807, 20.138], [4.565, 7.41, 15.073], [9.417, 10.358, 15.545], [4.119, 0.36, 17.202], [3.017, 0.289, 16.178], [9.367, 4.342, 18.414], [1.516, 9.306, 14.559], [3.207, 3.107, 15.501], [5.564, 5.875, 20.032], [1.311, 3.718, 14.386], [10.292, 8.234, 12.211], [7.963, 9.848, 15.505], [3.976, 4.41, 15.38], [6.607, 6.304, 15.475], [1.493, 2.697, 12.625], [7.322, -0.058, 14.252], [10.043, 3.326, 16.182], [7.248, 10.358, 16.778], [0.09, 8.288, 15.846], [8.966, 4.195, 16.903], [3.122, 3.911, 19.111], [8.384, 2.351, 20.929], [7.331, 6.442, 13.555], [2.693, 7.311, 13.834]]}, "notes_on_the_results": {"known_limit": "Where our DFT code holds a lanthanide's 4f shell in the core, it uses pslibrary's PAW files with an added f projector. That projector was set by agreement with VASP, so a repeat in VASP isn't wholly independent. "}, "run_times": ["melt and quench of 2 cells with the learned potential PET-MAD, 64 runs (168 atoms): 2,572 to 6,268 s each on 4 vCPUs (AMD EPYC, Intel Xeon).", "r²SCAN relaxation in our DFT code, 128 runs (168 atoms): 143 to 1,090 s each on 16 vCPUs (AMD EPYC, Intel Xeon).", "HSE06 single point in our DFT code, 4 runs (168 atoms): 658 to 1,428 s each on 16 vCPUs (AMD EPYC, Intel Xeon)."]}